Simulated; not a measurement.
{"formula": "FePt9In2", "space_group": "P4/mmm", "property": "electric field gradients and quadrupole couplings", "method": {"name": "r²SCAN", "program": "dft", "known_error": "These runs use the DFT code's usual PAW data, as the ground state did."}, "notes": ["The gradients are for atoms at rest. Vzz is the tensor's principal value of largest size. A coupling is the size of eQVzz/h, for the isotope's tabulated quadrupole moment Q (Stone, IAEA, INDC(NDS)-0833, 2021). A site's number counts its element's sites in the structure's order.", "Spin–orbit coupling is left out, which can move the gradients at and beside Pt and In. In our tests it moved some heavy elements' by next to nothing, and Bi's in Bi₂Se₃ by over half.", "The gradients are those of the magnetic state, whose order, uneven filling of the orbitals or slight distortion can give a site a gradient or an asymmetry that the structure's symmetry forbids. Where it makes a site's atoms differ, the largest is given. An NQR line leaves out the hyperfine field of that order, which would split it.", "The remaining notes are on the crystal's structure and ground state.", "r²SCAN can give a metal moments that are too large, or that the real one lacks, and can choose the wrong order."], "caution": "Some of these results are doubtful; see the notes after them.", "values": {"sites": {"Fe": {"Vzz_1e21_V_per_m2": 0.24, "asymmetry": 0.0}, "Pt1": {"Vzz_1e21_V_per_m2": -4.93, "asymmetry": 0.0, "Vzz_axis": "along c"}, "Pt2": {"Vzz_1e21_V_per_m2": -11.3, "asymmetry": 0.11, "Vzz_axis": "at right angles to c"}, "Pt3": {"Vzz_1e21_V_per_m2": -10.1, "asymmetry": 0.0, "Vzz_axis": "along c"}, "Pt4": {"Vzz_1e21_V_per_m2": -7.57, "asymmetry": 0.0, "Vzz_axis": "at right angles to c"}, "In": {"Vzz_1e21_V_per_m2": 0.92, "asymmetry": 0.0, "isotope": "115In", "quadrupole_coupling_size_MHz": 17.1, "highest_NQR_line_MHz": 2.85}}}, "structure": {"cell": {"a": 3.977, "c": 11.901}, "sites": [["Fe", "1a", 0, 0, 0], ["Pt", "1c", 0.5, 0.5, 0], ["Pt", "2e", 0, 0.5, 0.5], ["Pt", "2h", 0.5, 0.5, 0.3289], ["Pt", "4i", 0, 0.5, 0.1563], ["In", "2g", 0, 0, 0.3297]], "relaxed_in": "r²SCAN", "starting_structure": "a calculated one from the Alexandria database"}, "ground_state": {"method": "r²SCAN", "program": "dft", "energy_above_hull_meV_per_atom": 0, "magnetic_order": "ferromagnetic"}, "notes_on_the_results": {"notes": ["By Löwdin's projections in the DFT code, Pt2's d orbitals hold 9.02 electrons, and dxy + dx²−y² − (dxz + dyz)/2 − dz² is +0.05, with z along the axis of Vzz; Pt3's d orbitals hold 9.04 electrons, and dxy + dx²−y² − (dxz + dyz)/2 − dz² is +0.05, with z along the axis of Vzz; Pt4's d orbitals hold 9.00 electrons, and dxy + dx²−y² − (dxz + dyz)/2 − dz² is +0.07, with z along the axis of Vzz. These counts move charge from anions to cations, so they compare only between sites with like neighbours, and to about 0.03 electron. A positive imbalance makes Vzz more positive, but uneven p orbitals, which aren't counted, often outweigh it.", "The gradient at Pt1, Pt2, Pt3 and Pt4 is what is left of large parts that cancel.", "At Fe and In, a coarser mesh of k-points may change the gradient by up to a quarter, or by 0.04 × 10²¹ V/m² where it is small.", "We haven't compared a gradient at Pt1, Pt2, Pt3 and Pt4 with measurement, so the known error doesn't cover it."]}, "run_times": {"this_property": ["r²SCAN single point with electric field gradients (12 atoms, 1,014 k-points, spin-polarised): 98 s on 16 vCPUs (Intel Xeon).", "r²SCAN single point with electric field gradients on a coarser k-mesh as a check (12 atoms, 486 k-points, spin-polarised): 2.0 min on 4 vCPUs (Intel Xeon).", "r²SCAN single point (12 atoms, 486 k-points, spin-polarised): 34 s on 16 vCPUs (AMD EPYC).", "Together these used 43 vCPU-minutes."]}}